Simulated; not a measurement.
{"formula": "AcAg2Ge2", "space_group": "I4/mmm", "property": "orbital make-up of the electronic states", "method": {"name": "r²SCAN, with Löwdin's projections of the states", "program": "our DFT code", "known_error": "In our tests on 61 crystals, our DFT code and VASP agreed within 0.05 eV on a centre and 1 point on a share nine times in ten, but another choice of orbitals often changes a share by 10 to 60% of itself, and typically moves a centre by 0.1 eV, or by 0.3 for an early metal's d and 0.7 for a metal's p."}, "notes": ["Our DFT code projects the states on free atoms' orbitals, made orthogonal by Löwdin's method, and our own script averages over energy, so counts and shares are approximate.", "A shell's centre is the mean energy of the middle 80% of its filled states, over all its element's atoms, and its marks are the means around their 10% and 90% points. Its count includes its share of the bonds, so a formally empty shell has one too.", "Energies are from the Fermi level, and states are counted down to −12 eV, or −17 for Ac 6d, Ge 4s and Ge 4p. A shell may have gaps between its marks, so its centre is a mean and needn't be a level. Weight in a distant band can pull a mark far out, and the centre too.", "Densities of states are of both spins, and are converged to about 5%, except beside narrow peaks and in dips. Those at the Fermi level are averaged over about 0.1 eV, so beside a steep edge they take in its tail.", "The rest of the states lies in shells that aren't named, such as most elements' outer s, or in no orbital, as between the atoms. Most metals' empty p shells aren't projected on, so their neighbours' counts and shares take in part of that weight.", "The d shell of Ac is wide enough to take in part of the neighbours' states, so its weight in the filled states and at the Fermi level can be too high.", "The f shell of Ac is empty in the free atom, so its count is mixed in from other states, and its weight in the filled states and at the Fermi level depends much on the projection.", "The values leave out spin–orbit coupling."], "structure": {"cell": {"a": 4.485, "c": 10.954}, "sites": [["Ac", "2a", 0, 0, 0], ["Ag", "4d", 0, 0.5, 0.25], ["Ge", "4e", 0, 0, 0.3856]], "relaxed_in": "r²SCAN", "starting_structure": "a calculated one from the Open Quantum Materials Database"}, "values": {"filled_shells": {"Ac 6d": {"electrons_per_atom": 2.2, "centre_eV": -3.0, "lower_mark_eV": -8.9, "upper_mark_eV": -0.5}, "Ac 5f": {"electrons_per_atom": 0.4, "centre_eV": -3.58, "lower_mark_eV": -8.9, "upper_mark_eV": -0.5}, "Ag 4d": {"electrons_per_atom": 9.7, "centre_eV": -5.22, "lower_mark_eV": -5.9, "upper_mark_eV": -4.1}, "Ge 4s": {"electrons_per_atom": 1.4, "centre_eV": -8.79, "lower_mark_eV": -10.4, "upper_mark_eV": -3.1}, "Ge 4p": {"electrons_per_atom": 3.1, "centre_eV": -2.98, "lower_mark_eV": -6.8, "upper_mark_eV": -0.8}}, "states_at_the_fermi_level_per_eV_per_atom": 0.25, "mean_states_per_eV_per_atom_in_ranges_from_the_fermi_level": {"−1.5 to 0 eV": 0.41, "−0.3 to 0 eV": 0.29, "0 to 0.3 eV": 0.23, "0 to 1.5 eV": 0.3}, "shares_at_the_fermi_level_percent": {"Ge 4p": 44, "Ac 6d": 30, "Ag 4d": 9, "Ac 5f": 6, "Ge 4s": 3, "the rest": 8}, "states_at_the_fermi_level_per_eV_per_atom_of_its_element": {"Ac 6d": 0.38, "Ac 5f": 0.08, "Ag 4d": 0.054, "Ge 4s": 0.022, "Ge 4p": 0.28}}, "ground_state": {"method": "r²SCAN", "program": "our DFT code", "energy_above_hull_meV_per_atom": 0, "magnetic_order": "none"}, "notes_on_the_results": {"notes": ["Within 1.5 eV of the Fermi level the density of states, per eV and atom and averaged over about 0.1 eV, is highest (0.97) at the lower end of that range. Within 1.5 eV of the Fermi level it is lowest (0.16) at +0.55 eV."]}, "run_times": {"this_property": ["Our DFT code, r²SCAN single point with density of states (5 atoms, 9×9×9 k-mesh, 16×16×16 k-mesh for the density of states): 42 s on 4 vCPUs (AMD EPYC)."]}}